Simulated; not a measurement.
{"formula": "CaYAgTe3", "space_group": "Cmcm", "property": "Bader charges", "method": {"name": "r²SCAN+rVV10, with Bader's analysis of the density", "program": "our DFT code", "known_error": "In our tests on over 100 crystals, our DFT code's and VASP's mean charges of an element differed by 0.01 e in the median, and by about 0.3 e at most, in perchlorates, where our DFT code's match a calculation with all the electrons."}, "notes": ["Sites are numbered by element in the order of the structure's list, and are given only where an element's atoms differ by 0.05 e or more.", "A Bader charge is not an oxidation state: in a salt it's usually smaller, and in an alloy it also counts how the atoms share the space.", "Our own script averages the atoms' charges, and gives any maximum of the density on a bond between two like atoms of a non-metal or metalloid to those atoms.", "The values leave out spin–orbit coupling.", "The remaining notes are on the crystal's structure and ground state.", "r²SCAN+rVV10 puts Cu's and Ag's filled d levels too high, so such a compound's gap is typically 0.6 to 1.1 eV too narrow, and can close.", "With spin–orbit coupling a gap in r²SCAN+rVV10 is usually too narrow, so it needn't be nearer the real one than the gap without."], "structure": {"cell": {"a": 4.303, "b": 14.41, "c": 11.321}, "sites": [["Ag", "4c", 0, 0.4754, 0.25], ["Ca", "4c", 0, 0.7655, 0.25], ["Y", "4a", 0, 0, 0], ["Te", "4c", 0, 0.099, 0.25], ["Te", "8f", 0, 0.3542, 0.0611]], "relaxed_in": "r²SCAN+rVV10", "starting_structure": "a calculated one from the Alexandria database"}, "values": {"mean_charges_e": {"Ag": -0.05, "Ca": 1.5, "Y": 1.86, "Te": -1.1}, "charges_of_unlike_sites_e": {"Te1": -1.06, "Te2": -1.12}, "mean_basin_volumes_Å3": {"Ag": 21.9, "Ca": 15.5, "Y": 16.3, "Te": 40.6}}, "ground_state": {"method": "r²SCAN+rVV10", "program": "our DFT code", "energy_above_hull_meV_per_atom": 27, "magnetic_order": "none"}, "run_times": {"this_property": ["Our DFT code, r²SCAN+rVV10 single point with Bader charges (12 atoms, 108 k-points): 34 s on 4 vCPUs (AMD EPYC)."]}}